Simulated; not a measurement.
{"formula": "Y2Mg3Ag9", "space_group": "C222", "property": "relaxed structure and formation energy", "method": {"name": "r²SCAN", "program": "dft", "known_error": "On alloys and other crystals with few anions or none in our tests, it missed measured formation enthalpies by 0.05 eV per atom and volumes by 1.5% on average. Its competing phases and elements may have used any of our builds. Put on one zero, their energies agreed within 0.13 meV per atom in nine of ten, but about one magnetic run in fifty ended in another state."}, "notes": ["A learned potential took the relaxation's first steps, and DFT finished it. No distortion of lower symmetry was looked for, except any that an order of spins or orbitals brings, so the crystal may be unstable against one.", "The hull is built from a list of measured and predicted phases of these elements, in the same method. Most of those were relaxed by a learned potential and then loosely by DFT, which in a few left the potential's cell as it was.", "In our tests the cohesive energies of 22 transition metals missed by 0.4 eV per atom on average, and a compound carries its elements' errors in proportion.", "The states at the Fermi level are averaged over about 0.1 eV.", "A label such as Mg1 counts that element's sites, in the structure's order.", "The formation energy is relative to hcp Y (ferromagnetic in r²SCAN, unlike the real metal; the moments lower that metal by about 40 meV per Y atom), hcp Mg and fcc Ag.", "Our list of phases has no other structure of this formula, so none was compared."], "structure": {"cell": {"a": 5.45, "b": 10.015, "c": 10.014}, "sites": [["Y", "4k", 0.25, 0.25, 0.7484], ["Mg", "2a", 0, 0, 0], ["Mg", "2b", 0, 0.5, 0], ["Mg", "2c", 0.5, 0, 0.5], ["Ag", "2d", 0, 0, 0.5], ["Ag", "4k", 0.25, 0.25, 0.0532], ["Ag", "4k", 0.25, 0.25, 0.4441], ["Ag", "8l", 0.2497, 0.4456, 0.2489]], "relaxed_in": "r²SCAN", "before_relaxation": {"source": "a guess, made by putting other elements into another crystal's structure, and relaxing or resizing it with learned potentials", "space_group": "C222", "cell": {"a": 5.462, "b": 10.022, "c": 10.026}, "sites": [["Y", "4k", 0.25, 0.25, 0.7509], ["Mg", "2a", 0, 0, 0], ["Mg", "2b", 0, 0.5, 0], ["Mg", "2c", 0.5, 0, 0.5], ["Ag", "2d", 0, 0, 0.5], ["Ag", "4k", 0.25, 0.25, 0.0544], ["Ag", "4k", 0.25, 0.25, 0.4455], ["Ag", "8l", 0.2499, 0.4454, 0.2498]]}}, "values": {"formation_energy_eV_per_atom": -0.22, "energy_above_hull_meV_per_atom": 21, "cohesive_energy_eV_per_atom": 3.02, "band_gap_eV": 0.0, "states_at_fermi_level_per_eV_per_atom": 0.48, "unenhanced_sommerfeld_coefficient_mJ_per_K2_per_mol_of_atoms": 1.14, "density_g_per_cm3": 7.42, "volume_Å3_per_atom": 19.52, "magnetic_order": "none", "dimensions_of_bonding": 3, "is_polar": false, "nearest_neighbours_Å": {"Mg–Ag": 2.73, "Mg–Mg": 2.73, "Ag–Ag": 2.77, "Y–Ag": 3.05}, "neighbours": {"Y": "12 Ag at 3.05 to 3.37 Å", "Mg1 and Mg2": "2 Mg at 2.73 Å and 8 Ag at 2.89 to 2.90 Å", "Mg3": "10 Ag (2 at 2.73, 4 at 2.90 and 4 at 2.91 Å)", "Ag1": "2 Mg at 2.73 Å and 8 Ag (4 at 2.90 and 4 at 2.91 Å)", "Ag2": "4 Ag (2 at 2.77 and 2 at 2.93 Å), 4 Mg at 2.90 Å and 3 Y (1 at 3.05 and 2 at 3.37 Å)", "Ag3": "6 Ag (2 at 2.77, 2 at 2.90 and 2 at 2.95 Å), 2 Mg at 2.90 Å and 3 Y (1 at 3.05 and 2 at 3.34 Å)", "Ag4": "5 Ag at 2.77 to 2.94 Å, 3 Mg (2 at 2.89 and 1 at 2.91 Å) and 3 Y (1 at 3.05, 1 at 3.35 and 1 at 3.36 Å)"}, "shortest_distances_of_other_pairs_Å": {"Y–Mg": 3.78}, "lowest_mixture_of_other_formulas": [{"formula": "Y14Ag51", "space_group": "P-6", "share_of_atoms": 0.438, "formation_energy_eV_per_atom": -0.239, "structure_is_from": "the Materials Project"}, {"formula": "MgAg", "space_group": "Pm-3m", "share_of_atoms": 0.356, "formation_energy_eV_per_atom": -0.211, "structure_is_from": "the Materials Project"}, {"formula": "Y4Mg3Ag10", "space_group": "Cmce", "share_of_atoms": 0.206, "formation_energy_eV_per_atom": -0.298, "structure_is_by_analogy": true}], "energy_above_that_mixture_meV_per_atom": 21}, "notes_on_the_results": {"notes": ["The relaxed crystal is itself among the listed phases, one built by analogy with a form of La₂Mg₃Ag₉.", "No lower state came from starting with parallel or opposed spins."]}, "run_times": {"relaxation_and_ground_state": ["The learned potential PET-MAD, first guess at the structure, which DFT may not use (14 atoms): 10 s on 4 vCPUs (Intel Xeon).", "r²SCAN single point, 3 runs (14 atoms): from 27 s (144 k-points, light settings) to 63 s (48 k-points, spin-polarised) on 4 vCPUs (Intel Xeon), summing to 2.0 min.", "r²SCAN single point, 9 runs: from 10 s (14 atoms, 144 k-points, spin-polarised, light settings) to 2.0 min (28 atoms, 72 k-points, spin-polarised, light settings) on 16 vCPUs, summing to 5.5 min.", "r²SCAN relaxation, 2 runs (14 atoms, 4 steps): 19 s (144 k-points) and 37 s (320 k-points) on 16 vCPUs (Intel Xeon).", "r²SCAN single point with band energies (14 atoms, 180 k-points, bands at 160 k-points): 43 s on 16 vCPUs (Intel Xeon).", "Together these used 2.0 vCPU-hours."]}}